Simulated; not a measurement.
{"formula": "Co2NiZn", "space_group": "P4mm", "property": "Bader charges", "method": {"name": "r²SCAN, with Bader's analysis of the density", "program": "our DFT code", "known_error": "In our tests on over 100 crystals, our DFT code's and VASP's mean charges of an element differed by 0.01 e in the median, and by about 0.3 e at most, in perchlorates, where our DFT code's match a calculation with all the electrons."}, "notes": ["Sites are numbered by element in the order of the structure's list, and are given only where an element's atoms differ by 0.05 e or more.", "A Bader charge is not an oxidation state: in a salt it's usually smaller, and in an alloy it also counts how the atoms share the space.", "Our own script averages the atoms' charges, and gives any maximum of the density on a bond between two like atoms of a non-metal or metalloid to those atoms.", "Electrons between the atoms, as in an electride, count as an atom's unless the density has a maximum there.", "The remaining notes are on the crystal's structure and ground state.", "r²SCAN puts the magnetic metals Cr, Fe and Co too low in energy beside many of their compounds, so one that has been made can seem unstable, most of all where that element is among its competing phases.", "r²SCAN can give a metal moments that are too large, or that the real one lacks, and can choose the wrong order."], "values": {"mean_charges_e": {"Co": 0.03, "Ni": -0.19, "Zn": 0.13}, "charges_of_unlike_sites_e": {"Co1": -0.03, "Co2": 0.09}, "mean_basin_volumes_Å3": {"Co": 11.1, "Ni": 11.4, "Zn": 11.5}}, "structure": {"cell": {"a": 2.543, "c": 6.976}, "sites": [["Co", "1a", 0, 0, 0], ["Co", "1b", 0.5, 0.5, 0.237], ["Ni", "1a", 0, 0, 0.4767], ["Zn", "1b", 0.5, 0.5, 0.7312]], "relaxed_in": "r²SCAN", "starting_structure": "a calculated one from the Alexandria database"}, "ground_state": {"method": "r²SCAN", "program": "our DFT code", "energy_above_hull_meV_per_atom": 88, "magnetic_order": "antiferromagnetic"}, "run_times": {"this_property": ["Our DFT code, r²SCAN single point with Bader charges (8 atoms, 2,352 k-points, spin-polarised): 28 s on 16 vCPUs (AMD EPYC)."]}}